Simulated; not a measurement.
{"formula": "Ba4Ag", "space_group": "P4/nbm", "property": "plasma frequency and Fermi velocity", "method": {"name": "r²SCAN", "program": "The DFT code and BoltzTraP2 26.3.1", "known_error": "In our tests on 28 metals, its plasma frequencies missed the measured ones by 13% in the median and were mostly too high, most of all in the magnets Fe and FeSn, at 1.7 and 2.6 times the measured."}, "notes": ["BoltzTraP2 interpolated the bands from 298 irreducible k-points. The sums over the Fermi surface are at 300 K, without spin–orbit coupling, averaged over magnetic domains. The plasma frequency is Drude's, unscreened. All electrons are taken to have one mean free path λ, which isn't calculated. Correlations that make electrons heavier are left out.", "These are the figures of the magnetic order that is given, and can change much with that order.", "The remaining notes are on the crystal's structure and ground state.", "Another structure of this formula, one from Alexandria in space group I4/m, lies 43 meV per atom below the crystal."], "caution": "The crystal's structure or ground state is in some doubt; see the notes after the results.", "structure": {"origin_choice": 2, "cell": {"a": 8.4, "c": 7.662}, "sites": [["Ba", "8m", 0.0713, 0.9287, 0.2439], ["Ag", "2a", 0.25, 0.25, 0]], "relaxed_in": "r²SCAN", "starting_structure": "a calculated one, made by putting other elements into a structure from the Materials Project or the Crystallography Open Database and relaxing it with the learned potential PET-OMat"}, "values": {"plasma_frequency_eV": 1.64, "rms_fermi_velocity_1e5_m_per_s": 2.19, "resistivity_times_mean_free_path_1e-16_ohm_m2": 43.9, "lowest_plasma_frequency_eV": 1.48, "highest_plasma_frequency_eV": 1.71, "resistivity_times_mean_free_path_along_best_axis_1e-16_ohm_m2": 42.1, "resistivity_times_mean_free_path_along_worst_axis_1e-16_ohm_m2": 48.2}, "ground_state": {"method": "r²SCAN", "program": "dft", "energy_above_hull_meV_per_atom": 58, "magnetic_order": "antiferromagnetic"}, "notes_on_the_results": {"notes": ["The plasma frequency is 1.71 eV in the ab plane and 1.48 along c, with a root mean square of 1.64. On their own k-mesh, these sums have 1.16 states per eV and atom at the Fermi level.", "The resistivity times λ is 42.1 × 10⁻¹⁶ Ω m² in the ab plane and 48.2 along c, with a harmonic mean of 43.9.", "The remaining notes are on the crystal's structure and ground state.", "Only some starts reach its moments, and DFT often gives such a metal moments that the real one lacks, so this one's may not be real.", "In its magnetic order, a distortion strains the crystal by up to 1.5% and shifts atoms by up to 0.09 Å, which is averaged out in the structure that is given."]}, "run_times": {"this_property": ["r²SCAN single point with band energies, 5 runs (10 atoms, 180 k-points, spin-polarised): from 73 s (bands at 298 k-points) to 2.4 min (bands at 320 k-points) on 16 vCPUs (Intel Xeon), summing to 9.3 min.", "BoltzTraP2, band interpolation and Boltzmann transport, 3 runs (10 atoms, 20 bands): from 4 s (46 irreducible k-points) to 6 s (298 irreducible k-points) on 4 vCPUs (Intel Xeon), summing to 14 s.", "Together these used 2.5 vCPU-hours."]}}